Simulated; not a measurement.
{"formula": "HoMnO3", "space_group": "P6_3cm", "property": "relaxed structure and ground state", "method": {"name": "BEEF-vdW", "program": "VASP 6.6.1", "in_general": "The crystal is relaxed with density functional theory in VASP, a plane-wave PAW code, using BEEF-vdW, a nonlocal van der Waals functional that was trained on molecules, solids and surfaces, with spin. DFT starts from a learned potential's guess (PET-MAD or PET-OMat) where that lies near the starting structure, and from the starting structure too where the guess goes far. A few collinear magnetic orders are tried wherever a moment survives, and the relaxation keeps the starting symmetry unless such an order lowers it. All this is at 0 K, for perfectly ordered crystals, without zero-point energy, spin–orbit coupling or a Hubbard U. VASP gives the energies, forces and stresses, and our own optimiser moves the atoms and the cell, with the stress corrected for the finite cutoff.", "caveats": ["Holding 4f in the core can leave false steps in formation energy against La and Lu, which keep it in the valence. We haven't measured them in BEEF-vdW. A frozen 4f shell overstates the lanthanides' contraction. In our r²SCAN tests against measured cells, insulators' volumes were typically 2% too large with Pr or Nd and 1 to 2% too small with Dy to Tm, against 0.5% too large with Y, La or Lu.", "Our PAW files hold the 4f electrons of Ho in the core, as those of a trivalent ion, so its 4f moments and levels are left out unless a method treats that shell by name."]}, "notes": ["Ho is calculated as trivalent, with its 4f electrons held in the core, so their moment and levels are left out.", "Holding 4f in the core can leave false steps in formation energy against La and Lu, which keep it in the valence. We haven't measured them in BEEF-vdW. A frozen 4f shell overstates the lanthanides' contraction. In our r²SCAN tests against measured cells, insulators' volumes were typically 2% too large with Pr or Nd and 1 to 2% too small with Dy to Tm, against 0.5% too large with Y, La or Lu."], "structure": {"cell": {"a": 6.169, "c": 11.526}, "sites": [["Ho", "2a", 0, 0, 0], ["Ho", "4b", "1/3", "2/3", 0.0457], ["Mn", "6c", 0.3338, 0, 0.2762], ["O", "2a", 0, 0, 0.2999], ["O", "4b", "1/3", "2/3", 0.256], ["O", "6c", 0.3061, 0, 0.1125], ["O", "6c", 0.3601, 0, 0.4393]], "relaxed_in": "BEEF-vdW", "starting_structure": "a measured one from the Crystallography Open Database", "before_relaxation": {"space_group": "P6_3cm", "cell": {"a": 6.141, "c": 11.412}, "sites": [["Ho", "2a", 0, 0, 0], ["Ho", "4b", "1/3", "2/3", 0.0425], ["Mn", "6c", 0.3224, 0, 0.2731], ["O", "2a", 0, 0, 0.2968], ["O", "4b", "1/3", "2/3", 0.2561], ["O", "6c", 0.3054, 0, 0.1131], ["O", "6c", 0.3567, 0, 0.4405]]}}, "values": {"volume_Å3_per_atom": 12.66, "density_g_per_cm3": 7.03, "formation_energy_eV_per_atom": -2.748, "band_gap_eV": 0.64, "least_direct_gap_eV": 0.64, "magnetic_order_without_4f_moments": "ferrimagnetic", "net_spin_moment_without_4f_moments_μB_per_formula_unit": 1.33, "largest_atomic_spin_moment_without_4f_moments_μB": 3.14}, "measured": ["Measured at an unlisted temperature: a = 6.141 Å and c = 11.412 Å (Muñoz et al., Chemistry of Materials 13, 1497, 2001; COD 4002323). The relaxed volume is 1.9% larger. In the measured cell, the relaxed fractional coordinates put every atom within 0.08 Å of its measured place."], "notes_on_the_results": {"notes": ["Relaxed HoMnO₃: space group P6_3cm, 30 atoms in the primitive cell, 12.66 Å³ per atom, 7.03 g/cm³", "Neighbours: Ho1 and Ho2 have 7 O at 2.28 to 2.42 Å. Mn has 5 O (2 at 1.89, 2 at 2.07 and 1 at 2.08 Å) [MnO₅ trigonal bipyramid]. O1 and O2 have 3 Mn at 2.07 to 2.08 Å and 1 Ho at 2.31 to 2.42 Å. O3 and O4 have 1 Mn at 1.89 Å and 3 Ho at 2.28 to 2.33 Å. The shortest Ho–Mn distance is 3.30 Å, Mn–Mn 3.56 Å and Ho–Ho 3.56 Å.", "Formation energy: −2.748 eV per atom, from hcp Ho (space group P6_3/mmc), α-Mn (space group I-43m, taken as ferrimagnetic, unlike the real metal) and O₂ molecules.", "Magnetism: undecided, since the lowest states are too close to rank with confidence. One has opposed spins and no net moment, and the results here are for another, which is ferrimagnetic, with a net moment of 1.33 μB per formula unit (μ₀M = 0.245 T). Spins are opposed in 2/3 of the Mn–Mn pairs at 3.56 Å. The moments within atomic spheres, whose radii are about 0.4 of each atom's shortest bond and so grow with it, are Mn 3.14 and −3.05 μB. Ho's 4f moment is left out, since its 4f electrons are held in the core.", "No state is clearly lower than this one, of those found from 11 collinear starts. On the structure relaxed from parallel spins, rougher runs with fewer k-points give the states these energies in meV per Mn, by the share of Mn–Mn pairs that are opposed: 2/3 at 3.58 Å and 5/9 at 6.11 Å, −37; this order (2/3 at 3.58 Å and 4/9 at 6.11 Å), −37; 2/3 at 3.58 Å and 1/3 at 6.11 Å, −35; 4/9 at 3.58 Å and 7/9 at 6.11 Å, −19.7; parallel, 0. With each relaxed and with the full k-points, this state lies 40 meV per Mn below parallel spins. The list leaves out further states, from −19.1 up. In the list, the state at 0 is a metal.", "Band gap (BEEF-vdW): 0.64 eV, direct, at Γ. Both edges belong to the majority spin. The valence bands are as high at a point near k = (0.17, 0, 0), to within 0.01 eV. Here k is in the reciprocal axes of the conventional cell."], "on_the_method": {"caveats": ["Its ground state is ferrimagnetic by opposed spins, unequal in size or number, on sites that are all alike in the starting structure."]}}, "run_times": {"this_calculation": ["The learned potential PET-OMat, first guess at the structure, which DFT may not use (30 atoms): 8 s on 4 vCPUs (AMD EPYC).", "VASP, BEEF-vdW single point, 21 runs (spin-polarised): from 3.7 min (30 atoms, 18 k-points, light settings) to 73 min (60 atoms, 54 k-points) on 32 vCPUs, summing to 5.1 h.", "The learned potential PET-OMat, finite-difference Hessian to precondition DFT's relaxation, 4 runs: from 13 s (30 atoms) to 17 s (60 atoms) on 4 vCPUs (AMD EPYC), summing to 60 s.", "VASP, BEEF-vdW relaxation, 4 runs (spin-polarised): from 17 min (30 atoms, 32 k-points, 3 steps) to 91 min (60 atoms, 16 k-points, 5 steps) on 32 vCPUs, summing to 2.4 h.", "VASP, BEEF-vdW single point with band energies (30 atoms, 108 k-points, bands at 89 k-points, spin-polarised): 52 min on 32 vCPUs (Intel Xeon).", "Together these used 268 vCPU-hours."]}}